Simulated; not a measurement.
{"what": "The passage of one Si atom through monolayer h-BN with a single B vacancy whose 3 rim atoms are replaced by O.", "series": ["Non-metal atoms through monolayer h-BN with a single B vacancy whose 3 rim atoms are replaced by O (the atom changes)", "Si atoms through openings in monolayer h-BN (the opening changes)"], "method": "Plane-wave PAW DFT in VASP 6.6.1, with Gaussian smearing of 0.01 eV, and a correction of the energy for the cell's dipole. Structures, and every value that names no other method, are from r²SCAN+rVV10 on Γ alone, at its own lattice constant. Structures, paths and vibrations are on quicker settings (450 eV, coarser grids and softer datasets), and the values under energies are single points at 500 eV. At each minimum and top the next lower total moment was tried too. So was the next higher, if the free guest and the empty sheet have that much, if moments were opposed, or if the gap for turning a spin was under 1.2 eV. Where a low-lying state had two or more unpaired electrons on separate atoms, one start with those opposed was tried as well. The values of HSE06+D3(BJ), rev-vdW-DF2, RPBE+D3(0) are single points at those structures, from r²SCAN+rVV10's lowest spin state and any of another total within 0.4 eV, and not their own minima or saddles. D3 is added by the library dftd3, with no three-body term. The periodic cell is neutral, with one guest, and the sheet free-standing, with no substrate or field. Spin is collinear, with no spin–orbit coupling. Energies are static, with no zero-point or thermal terms, except where they say so.", "search": "The learned potential PET-MAD-S 1.6 proposed the structures: it dropped the atom on up to ten spots of each face (or of one, where they're alike) and put it at 16 random places in the sheet, all within 2.3 Å of the defect's middle, and relaxed 7 ways through, of which 1 had its minima relaxed in DFT. The minima and tops given here were then relaxed in r²SCAN+rVV10, with every atom free and the cell fixed, by our own optimiser. A hop's images were roughly relaxed across it, each with a spring to its proposed place, and its saddle was then converged with no spring. A saddle's order was tested only in the guest's own vibrations. The atom was also dropped into the widest channel in r²SCAN+rVV10 itself, and straight over the potential's best landing if that lay within the sheet and no other drop had reached it. The path is the lowest over all those hops, which may be joined through copies by symmetry. Hops that looked far lower than the highest weren't climbed. No path was tried on which the atom stays behind in place of one of the sheet's, or carries one away, so a lower route may exist.", "lab_check": "This kind missed its only measured barrier: r²SCAN+rVV10 gives 4.2 eV for H through flat graphene, four times the 1.0 eV that one lab infers for it (Sun et al., arXiv:1912.09220), perhaps of another process. H's binding to graphene is within 3% of a value inferred from its lifetime on graphite, and Si's bond in graphene's vacancy within 4% of its imaged length. Six of seven observed sites or moments are right. The exception is H on h-BN, which is seen on B in a thin film, and here rests unbonded. Nothing is checked for the chalcogenides, or for a barrier at a defect.", "known_errors": "The search can miss a lower path or minimum. Two random cases that were searched again, harder and from another seed, gave the same within 1 meV, which is too few to say how often. The cell's size is still untested for atoms. The other functionals are at the main one's lattice constant, so part of their spread is strain. In graphene and h-BN, RPBE gains about 0.8 eV for each Å by which the sheet's bonds lengthen in all, which can be most of a low barrier, and rev-vdW-DF2 a third of that. ", "definitions": "A minimum counts if the guest has pulled none of the sheet's atoms from its place and lies within 3.1 Å of the defect's axis, or else only where no other was found. A landing is the lowest such one that an atom dropped from that side relaxed into, which can lie within the sheet, or any lower one on the paths at over 0.5 Å from the middle on that side, if the way from there has the same top. A barrier is the path's top over that landing, so it leaves out the energy to get away again afterwards. The binding energy is the free atom's and the empty sheet's, less that of the deepest minimum that counts, which needn't lie on the path. A height is over the sheet's middle plane, as that lies about the atom. ", "empty_sheet": {"cell": "O3B35N33", "lattice_constant_A": 2.498, "faces_are_alike": true, "widest_straight_channel_radius_to_the_nuclei_A": 1.54, "buckling_A": 0.01, "cell_moment_muB": 0, "gap_between_the_cells_levels_at_Γ_eV": {"r²SCAN+rVV10": 5.28, "HSE06+D3(BJ)": 5.75}, "about": "It was relaxed from the lowest form that an earlier search, in our DFT code, had found from starts near the plain cut. One whose atoms have hopped to other sites could be lower.", "largest_move_as_the_opening_relaxed_A": 0.1}, "free_atom_moment_muB": {"r²SCAN+rVV10": 2.0, "HSE06+D3(BJ)": 2.0, "rev-vdW-DF2": 2.0, "RPBE+D3(0)": 2.0}, "outcome": "In r²SCAN+rVV10 the top lies 1.3 eV over the free atom, so a landed atom leaves the sheet more easily than it passes, unless leaving has as high a barrier, which wasn't calculated.", "energies": {"barrier_from_above_eV": {"r²SCAN+rVV10": 2.11, "HSE06+D3(BJ)": 2.18, "rev-vdW-DF2": 2.04, "RPBE+D3(0)": 2.2}, "binding_energy_eV": {"r²SCAN+rVV10": 0.76, "HSE06+D3(BJ)": 0.76, "rev-vdW-DF2": 0.99, "RPBE+D3(0)": 0.91}, "top_over_the_free_atom_eV": {"r²SCAN+rVV10": 1.35, "HSE06+D3(BJ)": 1.43, "rev-vdW-DF2": 1.06, "RPBE+D3(0)": 1.29}, "deepest_minimum_over_an_adatom_on_the_perfect_sheet_eV": {"r²SCAN+rVV10": -0.02, "HSE06+D3(BJ)": 0.02, "rev-vdW-DF2": -0.22, "RPBE+D3(0)": -0.25}, "top_over_an_adatom_on_the_perfect_sheet_eV": {"r²SCAN+rVV10": 2.09, "HSE06+D3(BJ)": 2.21, "rev-vdW-DF2": 1.83, "RPBE+D3(0)": 1.95}}, "the_guest's_vibrations_per_cm": {"about": "Harmonic, and negative where imaginary. The sheet is held still, so the top's lowest, which is taken as the one along the path, can be real. Those under about 100, or 200 for H, are within the noise.", "at_the_landing_from_above": [136, 341, 532], "at_the_top": [274, 455, 569]}, "what_zero_point_energy_would_add_to_the_barrier_eV": 0.0, "rates": {"about": "Passages a second of an atom at the upper landing, by harmonic transition-state theory with no tunnelling: the prefactor times exp(−barrier/kT). The prefactor has only the guest's own vibrations and zero-point energy, with the sheet held still and soft or imaginary modes taken as at least 50 cm⁻¹, so it's rough, by a factor of ten or more. It leaves out getting away on the far side, and the atom's leaving, pairing or etching the sheet by easier ways.", "at_25_C": {"log10_of_the_prefactor_per_s": 12.4, "log10_of_the_rate_per_s": {"r²SCAN+rVV10": -23.3, "HSE06+D3(BJ)": -24.4, "rev-vdW-DF2": -22.1, "RPBE+D3(0)": -24.8}, "spread_in_decades": 2.7}, "at_400_C": {"log10_of_the_prefactor_per_s": 12.4, "log10_of_the_rate_per_s": {"r²SCAN+rVV10": -3.4, "HSE06+D3(BJ)": -3.9, "rev-vdW-DF2": -2.8, "RPBE+D3(0)": -4.0}, "spread_in_decades": 1.2}}, "landing_from_above": {"height_A": 1.5, "nearest_neighbours_A": {"O": [1.66], "B": [2.07]}, "moment_in_the_guest's_paw_sphere_muB": 0.0, "guest_bader_charge_e": 1.34, "largest_move_of_a_sheet_atom_A": 2.3, "sheet_bonds_opened": ["B–O from 1.37 to 2.91 Å"], "cell_moment_muB": 0, "gap_between_the_cells_levels_at_Γ_eV": {"r²SCAN+rVV10": 2.23, "HSE06+D3(BJ)": 3.01}}, "top_of_the_path": {"nearest_neighbours_A": {"O": [1.68], "B": [1.88, 1.96]}, "moment_in_the_guest's_paw_sphere_muB": 0.0, "guest_bader_charge_e": 1.95, "largest_move_of_a_sheet_atom_A": 2.03, "sheet_bonds_opened": ["B–O from 1.37 to 2.80 Å"], "cell_moment_muB": 0, "gap_between_the_cells_levels_at_Γ_eV": {"r²SCAN+rVV10": 1.89, "HSE06+D3(BJ)": 2.48}, "energy_of_deforming_the_sheet_alone_eV": 7.0}, "path": {"about": "From above to below, in r²SCAN+rVV10 on the quicker settings. Energies count from the landing from above, and the images' include the smearing's entropy. Images are only roughly relaxed, on springs, and can lie a few per cent over a saddle. Of two humps in a hop that mirror each other only one was climbed.", "steps": [{"minimum_eV": 0.0, "height_A": 1.5, "nearest_neighbours_A": {"O": [1.66], "B": [2.07]}}, {"hop": "a copy of another by symmetry", "top_eV": 2.07, "images_height_A": [1.5, 1.19, 0.72, 0.01, -0.35, -0.78, -1.14, -1.51], "images_eV": [0.0, 0.14, 0.84, 2.07, 2.05, 1.33, 0.65, 0.26], "images_cell_moment_muB": [0.0, 0.0, 0.0, 0.0, 0.0, 0.0, 0.0, 0.0]}, {"minimum_eV": 0.26, "height_A": -1.51, "nearest_neighbours_A": {"O": [1.88, 2.11], "B": [2.06]}}, {"hop": "it gave no reliable top, but its images lie well under the highest hop's", "highest_image_eV": 1.69}, {"minimum_eV": 0.26, "height_A": -2.4, "nearest_neighbours_A": {"O": [2.82, 2.84, 2.85]}}, {"hop": "it gave no reliable top, but its images lie well under the highest hop's", "highest_image_eV": 1.44}, {"minimum_eV": 0.0, "height_A": -1.5, "nearest_neighbours_A": {"O": [1.66], "B": [2.07]}}], "crosses_this_far_from_the_axis_A": 0.9}, "structures": {"about": "Cartesian positions in Å, from r²SCAN+rVV10, of the guest and then of 24 of the sheet's atoms about its way.", "cell": [[14.99, 0.0, 0.0], [-7.495, 12.982, 0.0], [0.0, 0.0, 14.0]], "empty": ["O 1.33 -0.77 0.00", "B -1.22 2.17 0.00", "O 0.00 1.54 0.00", "B -2.50 4.33 0.00", "N -1.25 3.61 0.00", "B 1.27 -2.14 0.00", "N 2.50 -2.89 0.00", "B 2.49 -0.03 0.00", "N 3.75 -0.72 0.00", "B 1.22 2.17 0.00", "N 2.46 1.42 0.00", "B 0.00 4.33 0.00", "N 1.25 3.61 0.00", "B 3.75 -2.17 0.00", "B 3.72 2.15 0.00", "N -3.75 -0.72 0.00", "B -3.75 -2.17 0.00", "N -2.50 -2.89 0.00", "B -2.49 -0.03 0.00", "O -1.33 -0.77 0.00", "B -3.72 2.15 0.00", "N -2.46 1.42 0.00", "B -1.27 -2.14 0.00", "N 0.00 -2.84 0.00"], "landing_from_above": ["Si -0.49 0.96 1.91", "O 1.34 -0.73 0.31", "B -1.36 2.10 0.41", "O 1.00 1.68 2.06", "B -2.51 4.30 0.07", "N -1.28 3.56 0.31", "B 1.26 -2.12 0.16", "N 2.49 -2.87 0.07", "B 2.52 -0.01 0.18", "N 3.75 -0.73 -0.03", "B 1.50 2.22 0.90", "N 2.52 1.43 0.23", "B -0.01 4.28 0.37", "N 1.27 3.60 0.50", "B 3.74 -2.17 -0.02", "B 3.75 2.16 -0.01", "N -3.79 -0.73 -0.26", "B -3.78 -2.17 -0.18", "N -2.52 -2.87 -0.07", "B -2.56 -0.02 -0.12", "O -1.37 -0.73 0.00", "B -3.78 2.16 -0.21", "N -2.54 1.42 -0.09", "B -1.29 -2.12 0.02", "N -0.02 -2.81 0.09"], "top_of_the_path": ["Si -0.08 0.87 0.55", "O 1.36 -0.71 0.43", "B -1.47 2.09 0.25", "O 0.72 1.49 1.90", "B -2.52 4.30 -0.01", "N -1.30 3.55 0.23", "B 1.28 -2.11 0.24", "N 2.50 -2.86 0.13", "B 2.61 0.01 0.33", "N 3.79 -0.74 0.05", "B 1.41 2.12 0.78", "N 2.65 1.41 0.44", "B -0.01 4.25 0.35", "N 1.27 3.58 0.50", "B 3.77 -2.17 0.04", "B 3.81 2.16 0.15", "N -3.80 -0.74 -0.34", "B -3.79 -2.17 -0.19", "N -2.51 -2.85 -0.02", "B -2.61 0.02 -0.20", "O -1.37 -0.67 0.09", "B -3.83 2.18 -0.40", "N -2.62 1.43 -0.30", "B -1.29 -2.11 0.08", "N -0.01 -2.78 0.17"]}, "run_times": ["r²SCAN+rVV10 relaxations of the perfect sheet's unit in VASP, at eight lattice constants (2 atoms): 412 s on 8 vCPUs (AMD EPYC).", "r²SCAN+rVV10 relaxation in VASP, with any trials of other spin states, 8 runs (71 to 72 atoms): 253 to 12,328 s each on 16 vCPUs (AMD EPYC, Intel Xeon).", "a search for resting places and paths, by the learned potential PET-MAD-S 1.6 (72 atoms): 745 s on 8 vCPUs (AMD EPYC).", "r²SCAN+rVV10 relaxation of one image across its path, in VASP, 37 runs (72 atoms): 428 to 9,896 s each on 16 vCPUs (AMD EPYC, Intel Xeon).", "r²SCAN+rVV10 search for the lowest crossing of two spin states, in VASP (72 atoms): 12,887 s on 16 vCPUs (AMD EPYC).", "r²SCAN+rVV10 search for a saddle in VASP, which didn't settle, 3 runs (72 atoms): 979 to 8,182 s each on 16 vCPUs (AMD EPYC).", "r²SCAN+rVV10 search for a saddle in VASP, with the guest's vibrations and any trials of other spin states there (72 atoms): 1,324 s on 16 vCPUs (AMD EPYC).", "single points in VASP, with any trials of other spin states, by r²SCAN+rVV10, rev-vdW-DF2, RPBE+D3(0), 3 runs (71 to 72 atoms): 409 to 1,331 s each on 16 vCPUs (AMD EPYC, Intel Xeon).", "single points in VASP, with any trials of other spin states, by r²SCAN+rVV10, HSE06+D3(BJ), 3 runs (71 to 72 atoms): 275 to 835 s each on 32 vCPUs (AMD EPYC, Intel Xeon).", "single points in VASP, with any trials of other spin states, by r²SCAN+rVV10 (71 atoms): 372 s on 16 vCPUs (AMD EPYC).", "the guest's vibrations by finite differences, in r²SCAN+rVV10, in VASP (72 atoms): 353 s on 16 vCPUs (AMD EPYC).", "single points in VASP, with any trials of other spin states, by r²SCAN+rVV10, rev-vdW-DF2, RPBE+D3(0) (1 atoms): 586 s on 8 vCPUs (AMD EPYC).", "single points in VASP, with any trials of other spin states, by r²SCAN+rVV10, HSE06+D3(BJ) (1 atoms): 366 s on 8 vCPUs (AMD EPYC).", "single points in VASP, with any trials of other spin states, by r²SCAN+rVV10 (1 atoms): 328 s on 8 vCPUs (AMD EPYC)."]}